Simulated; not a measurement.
{"formula": "Eu2OsH6", "space_group": "Fm-3m", "property": "electric field gradients and quadrupole couplings", "method": {"name": "r²SCAN", "program": "dft", "known_error": "In our tests on 74 crystals, none a known magnet or with a U, 83 quadrupole couplings lay typically 10% from the measured ones, but small ones can be far off, and in four salts with nearly degenerate d orbitals Fe's Mössbauer splittings were mostly 1.6 to 3 times too large."}, "notes": ["The gradients are for atoms at rest. Vzz is the tensor's principal value of largest size. A coupling is the size of eQVzz/h, for the isotope's tabulated quadrupole moment Q (Stone, IAEA, INDC(NDS)-0833, 2021).", "Spin–orbit coupling is left out, which can move the gradients at and beside Eu and Os. In our tests it moved some heavy elements' by next to nothing, and Bi's in Bi₂Se₃ by over half.", "The gradients are those of the magnetic state, whose order, uneven filling of the orbitals or slight distortion can give a site a gradient or an asymmetry that the structure's symmetry forbids. Where it makes a site's atoms differ, the largest is given. An NQR line leaves out the hyperfine field of that order, which would split it.", "Our tests had no ²H.", "The remaining notes are on the crystal's structure and ground state.", "r²SCAN can make the volume of a compound of divalent Eu 5% too small.", "r²SCAN puts europium's filled 4f states too high, so the real gap may be much wider than r²SCAN's.", "The ground state's two gaps alone don't show whether spin–orbit coupling has inverted the bands.", "With spin–orbit coupling a gap in r²SCAN is usually too narrow, unless the bands are inverted, so it needn't be nearer the real one than the gap without.", "r²SCAN can choose the wrong magnetic order, or give one to a crystal that really has none."], "values": {"sites": {"Eu": {"Vzz_1e21_V_per_m2": 0.0}, "Os": {"Vzz_1e21_V_per_m2": 0.0}, "H": {"Vzz_1e21_V_per_m2": 0.97, "asymmetry": 0.0, "Vzz_axis": "along ⟨100⟩ (towards a neighbouring Os)", "isotope": "2H", "quadrupole_coupling_size_MHz": 0.067, "highest_NQR_line_MHz": 0.05}}}, "structure": {"cell": {"a": 7.501}, "sites": [["Eu", "8c", 0.25, 0.25, 0.25], ["Os", "4a", 0, 0, 0], ["H", "24e", 0.2302, 0, 0]], "relaxed_in": "r²SCAN", "starting_structure": "a calculated one, made by putting other elements into a structure from the Materials Project or the Crystallography Open Database and relaxing it with the learned potential PET-OMat"}, "ground_state": {"method": "r²SCAN", "program": "dft", "energy_above_hull_meV_per_atom": 0, "magnetic_order": "ferromagnetic"}, "notes_on_the_results": {"notes": ["Among the atoms of H, Vzz lies along 3 different directions."]}, "run_times": {"this_property": ["r²SCAN single point with electric field gradients (9 atoms, 8×8×8 k-mesh, spin-polarised): 17 s on 4 vCPUs (Intel Xeon)."]}}